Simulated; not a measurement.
{"formula": "Y4Si3S12", "space_group": "R3c", "property": "refractive index and optical absorption", "method": {"name": "r²SCAN by independent particles, moved to HSE06's gap, without excitons, local fields, phonons or spin–orbit coupling", "program": "dft", "known_error": "In our tests on 54 crystals with direct gaps over 1.2 eV, it missed the refractive index measured below the gap by 3% on average, while Abbe numbers were about a quarter too high, and absorption near the edge was often only half the measured."}, "notes": ["The onsets share the error of HSE06's gap. In our tests on 150 semiconductors to which it gave 1 to 4 eV, HSE06 missed the measured gap by 0.3 eV on average, and was up to about 1 eV too narrow in ionic ones.", "Coordinates of k are in the reciprocal axes of the conventional cell.", "The remaining notes are on the crystal's structure and ground state.", "The gap in r²SCAN is typically 20 to 30% too narrow, by our tests."], "structure": {"cell": {"a": 18.958, "c": 7.722}, "sites": [["Y", "6a", 0, 0, 0], ["Y", "18b", 0.0073, 0.2351, 0.2192], ["Si", "18b", 0.1474, 0.4678, 0.333], ["S", "18b", 0.0655, 0.3978, 0.5332], ["S", "18b", 0.0864, 0.2036, 0.5132], ["S", "18b", 0.124, 0.0606, 0.2488], ["S", "18b", 0.1498, 0.3802, 0.1683]], "relaxed_in": "r²SCAN", "starting_structure": "a guess, made by putting other elements into another crystal's structure, and relaxing or resizing it with learned potentials"}, "values": {"refractive_index_at_long_wavelengths": 2.48, "electronic_permittivity": 6.13, "refractive_index_at_589_nm": 2.6, "refractive_index_at_589_nm_by_polarisation": {"across c": 2.6, "along c": 2.61}, "birefringence_at_long_wavelengths": 0.015, "birefringence_at_589_nm": 0.014, "abbe_number": 16, "onset_of_direct_absorption_at_1_per_μm_eV": 3.4, "onset_above_band_gap_eV": 0.33, "onset_of_direct_absorption_at_10_per_μm_eV": 3.97, "direct_absorption_at_589_nm_per_μm": 0, "efficiency_of_an_ideal_solar_cell_0.5_μm_thick_by_direct_absorption_percent": 1.6}, "ground_state": {"method": "r²SCAN", "program": "dft", "energy_above_hull_meV_per_atom": 16, "magnetic_order": "none"}, "notes_on_the_results": {"notes": ["Every transition is moved up by 0.59 eV, which makes the least direct gap 3.07 eV, as in HSE06. That is also its band gap, to within 0.02 eV.", "The transition across r²SCAN's least direct gap, at a point near k = (0.13, 0.01, 0), is forbidden or nearly so: its Kane energy 2|p|²/m is under 0.01 eV. The first transition at that point whose mean Kane energy is 1 eV or more lies 0.83 eV higher.", "Direct absorption that is under 1 per μm, but can still matter in a thick piece, begins at the least direct gap of 3.07 eV.", "Some polarisation reaches 1 per μm at 3.35 eV, and at 3.59 eV all of them do, a spread of 0.23 eV. By axis, it is first reached at 3.35 eV across c and 3.59 eV along c. In between, the strongest absorption falls back to 1.0 per μm, at 3.56 eV.", "Up to 10 eV, the mean ε₂, smoothed by 0.1 eV, has a peak of 9.9 at 6.1 eV.", "Sunlight (AM1.5G) offers 1.5 mA/cm² above the band gap of 3.06 eV, of which a film 500 nm thick on a mirror, with no reflection at its front, absorbs 0.6. With only the radiative loss of a perfect absorber with that gap, a film's efficiency would be 1.6%.", "The remaining notes are on the crystal's structure and ground state.", "The crystal lies 16 meV per atom above another structure of this formula, one built by analogy with a form of Gd₄Si₃S₁₂, in space group P2_1/c."]}, "run_times": {"this_property": ["HSE06 single point with band energies (38 atoms, 3×3×3 k-mesh, bands at 5 k-points): 74 s on 32 vCPUs (AMD EPYC).", "r²SCAN single point with independent-particle optics (38 atoms, 28 k-points, 319 bands, k·p interpolation between the k-points): 3.2 min on 4 vCPUs (Intel Xeon).", "r²SCAN single point with independent-particle optics (38 atoms, 28 k-points, 1 k-point for the optics, 102 empty bands): 31 s on 16 vCPUs (AMD EPYC).", "Together these used 61 vCPU-minutes."]}}